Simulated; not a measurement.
{"formula": "DyVO4", "space_group": "I4_1/amd", "property": "Bader charges", "method": {"name": "r²SCAN, with Bader's analysis of the density", "program": "our DFT code", "known_error": "In our tests on ten compounds of lanthanides with 4f in the core, our DFT code's charge on the lanthanide was 0.03 to 0.08 e higher than VASP's, and no other element's differed by more."}, "notes": ["A Bader charge is not an oxidation state: in a salt it's usually smaller, and in an alloy it also counts how the atoms share the space.", "Our own script averages the atoms' charges, and gives any maximum of the density on a bond between two like atoms of a non-metal or metalloid to those atoms.", "The remaining notes are on the crystal's structure and ground state.", "Dy is calculated as trivalent, with its 4f electrons held in the core, so their moment and levels are left out. Its PAW file is pslibrary's, regenerated with an added f projector that was set by agreement with VASP.", "The gap in r²SCAN is usually too narrow, but the 4f levels that are left out, above all Pr's and Tb's, can really lie inside a wide gap, and make the real one narrower still."], "caution": "The crystal's structure or ground state is in some doubt; see the notes after the results.", "values": {"mean_charges_e": {"Dy": 2.28, "V": 2.27, "O": -1.14}, "mean_basin_volumes_Å3": {"Dy": 12.9, "V": 7.4, "O": 14.8}}, "structure": {"origin_choice": 2, "cell": {"a": 7.122, "c": 6.269}, "sites": [["Dy", "4a", 0, 0.75, 0.125], ["V", "4b", 0, 0.25, 0.375], ["O", "16h", 0, 0.066, 0.2008]], "relaxed_in": "r²SCAN", "starting_structure": "a measured one from the Crystallography Open Database"}, "ground_state": {"method": "r²SCAN", "program": "our DFT code", "energy_above_hull_meV_per_atom": 0, "magnetic_order_without_4f_moments": "none"}, "notes_on_the_results": {"notes": ["The remaining notes are on the crystal's structure and ground state.", "Learned potentials relaxed some other structures of this formula and put them higher, and DFT didn't calculate them, so one may still be lower."]}, "run_times": {"this_property": ["Our DFT code, r²SCAN single point with Bader charges (12 atoms, 256 k-points): 13 s on 4 vCPUs (AMD EPYC)."]}}